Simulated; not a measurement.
{"subject": "Diffusion of Cl along the Σ5 (210)[001] symmetric tilt boundary of Ag (fcc)", "series": ["Solutes and the host's own atoms diffusing along the Σ5 (210)[001] symmetric tilt boundary of Ag (fcc), in which the moving element changes", "Diffusion of Cl along grain boundaries of Ag (fcc), in which the boundary changes", "Diffusion of Cl along the Σ5 (210)[001] symmetric tilt boundary of metals, in which the host changes"], "method": "Plane-wave PAW r²SCAN, at a cutoff of 420 eV, with no spin–orbit coupling, zero-point energy, tunnelling or entropy. The periodic cell has 116 sites and one defect, 8.2 Å from its images. Its size is fixed, as are the atoms at its second boundary, 13.6 Å away. The perfect crystal's cell has 108 sites, and meshes that are about as dense. A learned potential proposed the defect's forms and the hops between them, some of several atoms at once, within about 4.5 Å of the boundary. An optimiser of ours then relaxed on r²SCAN's forces the forms that might be lowest, and the forms and saddles of the lowest routes, aiming at 0.03 eV/Å, on 5 k-points and with a Gaussian smearing of 0.25 eV. Those runs had no spin. It passed by those of the host's hops that the potential, corrected by the case's DFT results, put about 0.3 eV or more under their route's top. Hops in which atoms pass from site to site in a ring round the cell were left out. Each relaxed hop was traced from end to end, in steps that move no atom by more than about 1 Å, so a short one may have no points but its ends and its top. No frequencies were calculated. Each energy is a single point on 27 k-points, with a search for lower electronic states, extrapolated from a smearing of 0.15 eV. There the program solves a few k-points and interpolates to the rest, and the search's trials take a coarser mesh. The other methods are such single points on r²SCAN's deciding structures, on 27 k-points, scaled to their own volume of Ag: PBEsol (390 eV, lengths × 0.9869) and RPBE (390 eV, lengths × 1.0255). Lengths, charges and moments are r²SCAN's. A route is a chain of hops that carries Cl on without end, at least partly along the named direction, and its migration barrier is its highest point over that defect's lowest form. A guest and its vacancy or extra atom travel together, within about half the cell's width, so routes on which they part are left out. Each activation energy counts from the lowest state in its own cell, so where the boundary binds the mover it can have a higher one than the crystal and still carry more. An activation energy adds the cost of forming that defect from the lowest state of Cl in the same cell, with the host's atoms taken from or given to the perfect crystal.", "known_errors": "In random cases without a gap, a second search, twice as hard and on another potential, changed the easiest direction's value by 0.03 eV on average (2% of the mean value), and by over 0.1 eV in 4 of 32, and the other direction's by 0.02 eV on average (1% of the mean value), and by over 0.1 eV in 3 of 32. In tests, mostly of metals' grain boundaries, a new search in a cell of about twice the area changed the easiest direction's value by 0.15 eV on average (8% of the mean value), and by over 0.1 eV in 7 of 12, and the other direction's by 0.13 eV on average (6% of the mean value), and by over 0.1 eV in 3 of 11. One ordered boundary or interface at 0 K isn't a real one, which is more disordered and has many routes.", "lab_check": "This sort missed its lab check, of activation energies in metals. Differences between guests in one metal were off by 0.41 eV, or 148% of their measured size. Differences between metals' self-diffusion were off by 0.50 eV, or 54% of their measured size. Most guests' measurements are of the triple product, which includes segregation, and were compared with the route's top over the guest in the perfect crystal. The median of three of our higher-energy boundaries stood for a polycrystal. Each was taken in its easiest direction, though a real polycrystal needs the harder ones too.", "clean_boundary": {"method": "r²SCAN", "crystal": "fcc", "sigma": 5, "disorientation_deg": 36.87, "energy_J_m2": 0.581, "excess_volume_A": 0.32, "work_of_separation_J_m2": 1.65, "roomiest_hole_radius_A": 2.2, "roomiest_hole_radius_in_the_bulk_A": 2.05, "repeat_in_coincidence_cells": 4, "found_by": "A search of 2,314 trials on interatomic potentials, ranked by the learned PET-MAD, varied the grains' slide, the boundary's number of atoms and its repeat, at the crystal's composition. r²SCAN relaxed the lowest candidates, and this is the lowest of those that ended soundly, or the simplest that ties with it. Another form lies within 3% of its energy."}, "doubts": ["Some of these results are doubtful; see the notes after them."], "in_the_perfect_crystal": [{"defect": "Cl on a site", "searched": {"PET-MAD": {"starts": 5, "forms": 1}, "r²SCAN": {"forms": 1}}, "forms": [{"form": "A", "Cl": {"neighbours_A": {"Ag": [2.96, 2.96, 2.96, 2.96, 2.96, 2.96, 2.96, 2.96, 2.96, 2.97, 2.97, 2.97]}, "next_atom_beyond_those_A": 4.1, "Voronoi_volume_A3": 18.4, "from_the_nearest_Ag_site_A": 0.01, "Bader_charge_e": -0.58}, "over_the_lowest_form_eV": {"r²SCAN": 0.0}}], "lowest_form_over_the_lowest_state_of_Cl_here_eV": {"r²SCAN": 0.0, "PBEsol": 0.0, "RPBE": 0.0}}, {"defect": "Cl in place of Ag, with one Ag vacancy", "searched": {"PET-MAD": {"starts": 20, "forms": 6, "paths": 16}, "r²SCAN": {"forms": 2, "paths": 1, "further_tops_looked_at": 3}}, "forms": [{"form": "A", "Cl": {"neighbours_A": {"Ag": [2.67, 2.67, 2.67, 2.67]}, "next_atom_beyond_those_A": 3.08, "Voronoi_volume_A3": 21.9, "from_the_nearest_Ag_site_A": 0.98, "Bader_charge_e": -0.58}, "emptiest_Ag_site_before_it_was_emptied": {"neighbours_A": {"Ag": [2.9, 2.9, 2.9, 2.9, 2.9, 2.9, 2.9, 2.9, 2.9, 2.9, 2.9, 2.9]}, "next_atom_beyond_those_A": 4.11, "Voronoi_volume_A3": 17.3}, "nearest_atom_to_that_site_now_A": 1.92, "Cl_to_that_A": 1.92, "over_the_lowest_form_eV": {"r²SCAN": 0.0}}, {"form": "B", "Cl": {"neighbours_A": {"Ag": [2.94, 2.94, 2.95, 2.95, 2.95, 2.95, 2.96, 2.96, 2.97, 2.97, 3.01, 3.02]}, "next_atom_beyond_those_A": 4.1, "Voronoi_volume_A3": 18.4, "from_the_nearest_Ag_site_A": 0.03, "Bader_charge_e": -0.58}, "emptiest_Ag_site_before_it_was_emptied": {"neighbours_A": {"Ag": [2.9, 2.9, 2.9, 2.9, 2.9, 2.9, 2.9, 2.9, 2.9, 2.9, 2.9, 2.9]}, "next_atom_beyond_those_A": 4.11, "Voronoi_volume_A3": 17.3}, "nearest_atom_to_that_site_now_A": 2.81, "Cl_to_that_A": 5.06, "over_the_lowest_form_eV": {"r²SCAN": 0.41}}], "lowest_form_over_the_lowest_state_of_Cl_here_eV": {"r²SCAN": 0.43, "PBEsol": 0.57, "RPBE": 0.26}, "main_hops": [{"hop": 1, "between_forms": ["A", "B"], "atoms_that_move_A": [["Ag", 2.78], ["Cl", 1.01]], "Cl_at_the_top": {"neighbours_A": {"Ag": [2.75, 2.76, 2.78, 2.88, 2.96, 3.02, 3.13, 3.15, 3.17, 3.23, 3.32, 3.34]}, "next_atom_beyond_those_A": 3.81, "Voronoi_volume_A3": 19.6, "Bader_charge_e": -0.58}, "top_over_its_two_ends_eV": {"r²SCAN": [0.73, 0.32]}, "top_over_the_lowest_form_eV": {"r²SCAN": 0.73}}], "lowest_route_in_any_direction": {"hops_in_a_repeat": 7, "repeat_A": 2.9, "highest_hop": 1, "migration_barrier_eV": {"r²SCAN": 0.73, "PBEsol": 0.84, "RPBE": 0.65}}}, {"defect": "Cl as an interstitial, or on a site beside an interstitial Ag atom", "searched": {"PET-MAD": {"starts": 45, "forms": 4, "paths": 27}, "r²SCAN": {"forms": 1, "paths": 1, "further_tops_looked_at": 4}}, "forms": [{"form": "A", "Cl": {"neighbours_A": {"Ag": [2.49, 2.5, 2.5, 2.5, 2.5, 2.51]}, "next_atom_beyond_those_A": 3.55, "Voronoi_volume_A3": 15.3, "from_the_nearest_Ag_site_A": 2.03, "Bader_charge_e": -0.57}, "over_the_lowest_form_eV": {"r²SCAN": 0.0}}], "lowest_form_over_the_lowest_state_of_Cl_here_eV": {"r²SCAN": 2.04, "PBEsol": 2.28, "RPBE": 1.73}, "main_hops": [{"hop": 1, "between_forms": ["A", "A"], "atoms_that_move_A": [["Cl", 2.9]], "Cl_at_the_top": {"neighbours_A": {"Ag": [2.36, 2.36, 2.37, 2.53]}, "next_atom_beyond_those_A": 3.07, "Voronoi_volume_A3": 16.5, "Bader_charge_e": -0.54}, "top_over_its_two_ends_eV": {"r²SCAN": [0.27, 0.27]}, "top_over_the_lowest_form_eV": {"r²SCAN": 0.27}}], "lowest_route_in_any_direction": {"hops_in_a_repeat": 1, "repeat_A": 2.9, "highest_hop": 1, "migration_barrier_eV": {"r²SCAN": 0.27, "PBEsol": 0.27, "RPBE": 0.2}}}], "at_the_boundary": [{"defect": "Cl on a site", "searched": {"PET-MAD": {"starts": 35, "forms": 19}, "r²SCAN": {"forms": 5}}, "forms": [{"form": "A", "Cl": {"height_A": 0.71, "neighbours_A": {"Ag": [2.85, 2.87, 2.87, 2.87, 3.0, 3.01, 3.09, 3.11, 3.4, 3.47, 3.5, 3.51]}, "next_atom_beyond_those_A": 3.8, "Voronoi_volume_A3": 21.2, "from_the_nearest_Ag_site_A": 0.08, "Bader_charge_e": -0.6}, "over_the_lowest_form_eV": {"r²SCAN": 0.0}}], "lowest_form_over_the_lowest_state_of_Cl_here_eV": {"r²SCAN": 0.0, "PBEsol": 0.0, "RPBE": 0.0}}, {"defect": "Cl in place of Ag, with one Ag vacancy", "searched": {"PET-MAD": {"starts": 292, "forms": 314, "paths": 1384}, "r²SCAN": {"forms": 53, "paths": 38, "further_tops_looked_at": 78}}, "forms": [{"form": "A", "Cl": {"height_A": 0.24, "neighbours_A": {"Ag": [2.59, 2.7, 2.84, 2.9, 2.93, 3.02, 3.05, 3.08]}, "next_atom_beyond_those_A": 3.52, "Voronoi_volume_A3": 20.7, "from_the_nearest_Ag_site_A": 0.62, "Bader_charge_e": -0.59}, "emptiest_Ag_site_before_it_was_emptied": {"height_A": 0.56, "neighbours_A": {"Ag": [2.69, 2.73, 2.78, 2.78, 2.79, 2.79, 2.82, 2.86, 2.93, 2.93]}, "next_atom_beyond_those_A": 3.7, "Voronoi_volume_A3": 16.9}, "nearest_atom_to_that_site_now_A": 2.18, "Cl_to_that_A": 2.18, "host_atoms_well_off_their_sites": 1, "over_the_lowest_form_eV": {"r²SCAN": 0.0}}, {"form": "B", "Cl": {"height_A": 0.25, "neighbours_A": {"Ag": [2.59, 2.69, 2.85, 2.91, 2.91, 3.01, 3.06, 3.06]}, "next_atom_beyond_those_A": 3.55, "Voronoi_volume_A3": 20.7, "from_the_nearest_Ag_site_A": 0.58, "Bader_charge_e": -0.59}, "emptiest_Ag_site_before_it_was_emptied": {"height_A": 0.56, "neighbours_A": {"Ag": [2.69, 2.73, 2.78, 2.78, 2.79, 2.79, 2.82, 2.86, 2.93, 2.93]}, "next_atom_beyond_those_A": 3.7, "Voronoi_volume_A3": 16.9}, "nearest_atom_to_that_site_now_A": 2.22, "Cl_to_that_A": 2.22, "host_atoms_well_off_their_sites": 1, "over_the_lowest_form_eV": {"r²SCAN": 0.02}}, {"form": "C", "Cl": {"height_A": 0.75, "neighbours_A": {"Ag": [2.6, 2.73, 2.83, 2.96, 3.15, 3.17]}, "next_atom_beyond_those_A": 3.46, "Voronoi_volume_A3": 23.4, "from_the_nearest_Ag_site_A": 0.99, "Bader_charge_e": -0.59}, "emptiest_Ag_site_before_it_was_emptied": {"height_A": 0.43, "neighbours_A": {"Ag": [2.7, 2.72, 2.78, 2.81, 2.84, 2.85, 2.86, 2.93, 3.01, 3.25, 3.34]}, "next_atom_beyond_those_A": 3.92, "Voronoi_volume_A3": 18.0}, "nearest_atom_to_that_site_now_A": 1.85, "Cl_to_that_A": 1.85, "over_the_lowest_form_eV": {"r²SCAN": 0.05}}, {"form": "D", "Cl": {"height_A": 0.75, "neighbours_A": {"Ag": [2.6, 2.74, 2.83, 2.95, 3.16, 3.17]}, "next_atom_beyond_those_A": 3.48, "Voronoi_volume_A3": 23.5, "from_the_nearest_Ag_site_A": 0.91, "Bader_charge_e": -0.6}, "emptiest_Ag_site_before_it_was_emptied": {"height_A": 0.56, "neighbours_A": {"Ag": [2.69, 2.73, 2.78, 2.78, 2.79, 2.79, 2.82, 2.86, 2.93, 2.93]}, "next_atom_beyond_those_A": 3.7, "Voronoi_volume_A3": 16.9}, "nearest_atom_to_that_site_now_A": 2.03, "Cl_to_that_A": 2.03, "host_atoms_well_off_their_sites": 2, "over_the_lowest_form_eV": {"r²SCAN": 0.06}}, {"form": "E", "Cl": {"height_A": 1.11, "neighbours_A": {"Ag": [2.59, 2.8, 2.86, 2.86, 2.97, 3.07, 3.16, 3.21, 3.29]}, "next_atom_beyond_those_A": 3.39, "Voronoi_volume_A3": 21.0, "from_the_nearest_Ag_site_A": 0.25, "Bader_charge_e": -0.59}, "emptiest_Ag_site_before_it_was_emptied": {"height_A": 0.44, "neighbours_A": {"Ag": [2.7, 2.72, 2.78, 2.81, 2.85, 2.85, 2.85, 2.94, 3.01, 3.22, 3.32]}, "next_atom_beyond_those_A": 3.94, "Voronoi_volume_A3": 18.0}, "nearest_atom_to_that_site_now_A": 1.76, "Cl_to_that_A": 3.28, "host_atoms_well_off_their_sites": 1, "over_the_lowest_form_eV": {"r²SCAN": 0.18}}, {"form": "F", "Cl": {"height_A": 1.08, "neighbours_A": {"Ag": [2.58, 2.82, 2.87, 2.87, 2.88, 3.08, 3.18, 3.32, 3.33, 3.34]}, "next_atom_beyond_those_A": 3.55, "Voronoi_volume_A3": 20.8, "from_the_nearest_Ag_site_A": 0.38, "Bader_charge_e": -0.59}, "emptiest_Ag_site_before_it_was_emptied": {"height_A": 0.56, "neighbours_A": {"Ag": [2.69, 2.73, 2.78, 2.78, 2.79, 2.79, 2.82, 2.86, 2.93, 2.93]}, "next_atom_beyond_those_A": 3.7, "Voronoi_volume_A3": 16.9}, "nearest_atom_to_that_site_now_A": 2.07, "Cl_to_that_A": 2.64, "over_the_lowest_form_eV": {"r²SCAN": 0.2}}, {"form": "G", "Cl": {"height_A": 0.26, "neighbours_A": {"Ag": [2.59, 2.81, 2.81, 2.91, 2.98, 3.0, 3.03, 3.27]}, "next_atom_beyond_those_A": 3.6, "Voronoi_volume_A3": 22.6, "from_the_nearest_Ag_site_A": 1.65, "Bader_charge_e": -0.59}, "emptiest_Ag_site_before_it_was_emptied": {"height_A": 1.29, "neighbours_A": {"Ag": [2.69, 2.73, 2.84, 2.87, 2.91, 2.91, 2.91, 2.92, 3.25, 3.25, 3.32, 3.34]}, "next_atom_beyond_those_A": 3.98, "Voronoi_volume_A3": 18.8}, "nearest_atom_to_that_site_now_A": 1.76, "Cl_to_that_A": 1.76, "host_atoms_well_off_their_sites": 1, "over_the_lowest_form_eV": {"r²SCAN": 0.39}}], "main_hops": [{"hop": 1, "between_forms": ["one that isn't listed", "one that isn't listed"], "atoms_that_move_A": [["Ag", 2.72], ["Ag", 2.37]], "Ag_at_the_top": {"height_A": 2.87, "neighbours_A": {"Ag": [2.63, 2.64, 2.68, 2.93, 3.07, 3.08, 3.14], "Cl": [3.29]}, "next_atom_beyond_those_A": 3.37, "Voronoi_volume_A3": 20.8, "Bader_charge_e": 0.05}, "top_over_the_lowest_form_eV": {"r²SCAN": 0.45}}, {"hop": 2, "between_forms": ["one that isn't listed", "B"], "atoms_that_move_A": [["Ag", 2.37], ["Cl", 1.5]], "Cl_at_the_top": {"height_A": 0.33, "neighbours_A": {"Ag": [2.56, 2.65, 2.79, 2.84, 2.9, 3.0, 3.16, 3.17]}, "next_atom_beyond_those_A": 3.6, "Voronoi_volume_A3": 20.0, "Bader_charge_e": -0.59}, "top_over_the_lowest_form_eV": {"r²SCAN": 0.46}}, {"hop": 3, "between_forms": ["one that isn't listed", "one that isn't listed"], "atoms_that_move_A": [["Ag", 2.61], ["Ag", 2.5]], "Ag_at_the_top": {"height_A": 0.6, "neighbours_A": {"Cl": [2.64], "Ag": [2.74, 2.77, 2.77, 2.78, 2.82, 2.83, 3.02, 3.02, 3.04]}, "next_atom_beyond_those_A": 4.02, "Voronoi_volume_A3": 17.3, "Bader_charge_e": 0.07}, "top_over_the_lowest_form_eV": {"r²SCAN": 0.48}}, {"hop": 4, "between_forms": ["B", "F"], "atoms_that_move_A": [["Ag", 2.98], ["Cl", 2.28], ["Ag", 1.2]], "Cl_at_the_top": {"height_A": 0.17, "neighbours_A": {"Ag": [2.63, 2.64, 2.68, 2.83]}, "next_atom_beyond_those_A": 3.12, "Voronoi_volume_A3": 22.1, "Bader_charge_e": -0.59}, "top_over_its_two_ends_eV": {"r²SCAN": [0.48, 0.3]}, "top_over_the_lowest_form_eV": {"r²SCAN": 0.5}}, {"hop": 5, "between_forms": ["E", "G"], "atoms_that_move_A": [["Ag", 2.2], ["Ag", 2.17], ["Cl", 1.75]], "Cl_at_the_top": {"height_A": 0.76, "neighbours_A": {"Ag": [2.61, 2.69, 2.7, 2.74, 2.96, 3.0]}, "next_atom_beyond_those_A": 3.44, "Voronoi_volume_A3": 21.2, "Bader_charge_e": -0.58}, "top_over_its_two_ends_eV": {"r²SCAN": [0.39, 0.18]}, "top_over_the_lowest_form_eV": {"r²SCAN": 0.56}}], "lowest_route_along_[001]": {"hops_in_a_repeat": 26, "repeat_A": {"[001]": 8.21, "[1-20]": 0.0}, "highest_hop": 5, "migration_barrier_eV": {"r²SCAN": 0.56, "PBEsol": 0.66, "RPBE": 0.49}}, "lowest_route_along_[1-20]": {"hops_in_a_repeat": 20, "repeat_A": {"[001]": 0.0, "[1-20]": 9.18}, "highest_hop": 4, "migration_barrier_eV": {"r²SCAN": 0.5, "PBEsol": 0.61, "RPBE": 0.44}}}, {"defect": "Cl as an interstitial, or on a site beside an interstitial Ag atom", "searched": {"PET-MAD": {"starts": 258, "forms": 150, "paths": 1510}, "r²SCAN": {"forms": 37, "paths": 27, "further_tops_looked_at": 96}}, "forms": [{"form": "A", "Cl": {"height_A": 2.25, "neighbours_A": {"Ag": [2.89, 2.95, 3.03, 3.05, 3.09, 3.13, 3.17, 3.46, 3.47, 3.55, 3.57, 3.63, 3.64, 3.72, 3.76]}, "next_atom_beyond_those_A": 4.25, "Voronoi_volume_A3": 23.3, "from_the_nearest_Ag_site_A": 0.85, "Bader_charge_e": -0.62}, "Ag_atom_farthest_off_a_site": {"height_A": 0.6, "neighbours_A": {"Ag": [2.78, 2.78, 2.82, 2.83, 2.85, 2.88, 2.92, 2.92, 2.93, 2.97, 2.98, 2.99]}, "next_atom_beyond_those_A": 3.99, "Voronoi_volume_A3": 16.9, "from_the_nearest_Ag_site_A": 1.83}, "Cl_to_that_A": 4.45, "host_atoms_well_off_their_sites": 8, "over_the_lowest_form_eV": {"r²SCAN": 0.0}}, {"form": "B", "Cl": {"height_A": 0.91, "neighbours_A": {"Ag": [2.52, 2.57, 2.76, 2.8, 2.92, 2.93, 3.01]}, "next_atom_beyond_those_A": 3.37, "Voronoi_volume_A3": 18.5, "from_the_nearest_Ag_site_A": 1.96, "Bader_charge_e": -0.59}, "host_atoms_well_off_their_sites": 5, "over_the_lowest_form_eV": {"r²SCAN": 0.32}}, {"form": "C", "Cl": {"height_A": 0.88, "neighbours_A": {"Ag": [2.57, 2.6, 2.66, 2.7, 2.83, 3.05, 3.18]}, "next_atom_beyond_those_A": 3.26, "Voronoi_volume_A3": 19.0, "from_the_nearest_Ag_site_A": 0.97, "Bader_charge_e": -0.58}, "Ag_atom_farthest_off_a_site": {"height_A": 0.68, "neighbours_A": {"Ag": [2.66, 2.76, 2.77, 2.81, 2.83, 2.84, 2.84, 2.89, 2.99, 3.01, 3.07, 3.27]}, "next_atom_beyond_those_A": 3.79, "Voronoi_volume_A3": 16.8, "from_the_nearest_Ag_site_A": 1.82}, "Cl_to_that_A": 5.32, "host_atoms_well_off_their_sites": 5, "over_the_lowest_form_eV": {"r²SCAN": 0.34}}, {"form": "D", "Cl": {"height_A": 0.89, "neighbours_A": {"Ag": [2.58, 2.61, 2.69, 2.69, 2.71, 2.89, 2.91]}, "next_atom_beyond_those_A": 3.45, "Voronoi_volume_A3": 18.1, "from_the_nearest_Ag_site_A": 1.78, "Bader_charge_e": -0.58}, "host_atoms_well_off_their_sites": 3, "over_the_lowest_form_eV": {"r²SCAN": 0.51}}, {"form": "E", "Cl": {"height_A": 0.85, "neighbours_A": {"Ag": [2.57, 2.62, 2.69, 2.71, 2.73, 2.8, 3.08, 3.16, 3.22]}, "next_atom_beyond_those_A": 3.43, "Voronoi_volume_A3": 18.0, "from_the_nearest_Ag_site_A": 0.66, "Bader_charge_e": -0.57}, "Ag_atom_farthest_off_a_site": {"height_A": 0.87, "neighbours_A": {"Cl": [2.57], "Ag": [2.65, 2.68, 2.77, 2.78, 2.78, 2.79, 2.83, 2.88]}, "next_atom_beyond_those_A": 3.49, "Voronoi_volume_A3": 16.5, "from_the_nearest_Ag_site_A": 1.93}, "Cl_to_that_A": 2.57, "host_atoms_well_off_their_sites": 1, "over_the_lowest_form_eV": {"r²SCAN": 0.53}}], "main_hops": [{"hop": 1, "between_forms": ["one that isn't listed", "B"], "atoms_that_move_A": [["Ag", 3.03], ["Cl", 1.29], ["Ag", 1.21], ["Ag", 1.04], ["Ag", 0.89]], "Cl_at_the_top": {"height_A": 0.94, "neighbours_A": {"Ag": [2.58, 2.62, 2.75, 2.86, 2.88, 3.02, 3.1, 3.11]}, "next_atom_beyond_those_A": 3.37, "Voronoi_volume_A3": 20.0, "Bader_charge_e": -0.58}, "top_over_the_lowest_form_eV": {"r²SCAN": 0.5}}, {"hop": 2, "between_forms": ["one that isn't listed", "E"], "atoms_that_move_A": [["Ag", 1.28], ["Ag", 1.08], ["Ag", 1.0], ["Ag", 0.9], ["Cl", 0.8]], "Cl_at_the_top": {"height_A": 0.89, "neighbours_A": {"Ag": [2.61, 2.64, 2.64, 2.77, 2.78, 2.8, 2.93, 2.96, 3.17]}, "next_atom_beyond_those_A": 3.53, "Voronoi_volume_A3": 17.5, "Bader_charge_e": -0.58}, "top_over_the_lowest_form_eV": {"r²SCAN": 0.57}}, {"hop": 3, "between_forms": ["one that isn't listed", "D"], "atoms_that_move_A": [["Ag", 1.91], ["Ag", 1.13], ["Cl", 1.11], ["Ag", 1.06], ["Ag", 1.04], ["Ag", 0.97], ["Ag", 0.96]], "Cl_at_the_top": {"height_A": 0.94, "neighbours_A": {"Ag": [2.56, 2.61, 2.66, 2.75, 2.77, 2.79, 2.82]}, "next_atom_beyond_those_A": 3.26, "Voronoi_volume_A3": 17.5, "Bader_charge_e": -0.57}, "top": "A saddle that converged only to 0.23 eV/Å.", "top_over_the_lowest_form_eV": {"r²SCAN": 0.57}}, {"hop": 4, "between_forms": ["C", "B"], "atoms_that_move_A": [["Cl", 3.79], ["Ag", 1.4]], "Cl_at_the_top": {"height_A": 1.53, "neighbours_A": {"Ag": [2.45, 2.47, 2.57, 2.62]}, "next_atom_beyond_those_A": 3.16, "Voronoi_volume_A3": 19.0, "Bader_charge_e": -0.57}, "top_over_its_two_ends_eV": {"r²SCAN": [0.26, 0.28]}, "top_over_the_lowest_form_eV": {"r²SCAN": 0.6}}, {"hop": 5, "between_forms": ["E", "D"], "atoms_that_move_A": [["Cl", 3.29], ["Ag", 1.52], ["Ag", 1.13]], "Cl_at_the_top": {"height_A": 0.36, "neighbours_A": {"Ag": [2.47, 2.64, 2.7, 2.7, 2.8, 2.81]}, "next_atom_beyond_those_A": 3.22, "Voronoi_volume_A3": 19.1, "Bader_charge_e": -0.58}, "top_over_its_two_ends_eV": {"r²SCAN": [0.07, 0.1]}, "top_over_the_lowest_form_eV": {"r²SCAN": 0.6}}], "lowest_route_along_[001]": {"hops_in_a_repeat": 9, "repeat_A": {"[001]": 8.21, "[1-20]": 0.0}, "highest_hop": 4, "migration_barrier_eV": {"r²SCAN": 0.6, "PBEsol": 0.58, "RPBE": 0.47}}, "lowest_route_along_[1-20]": {"hops_in_a_repeat": 6, "repeat_A": {"[001]": 0.0, "[1-20]": 9.18}, "highest_hop": 5, "migration_barrier_eV": {"r²SCAN": 0.6, "PBEsol": 0.61, "RPBE": 0.52}}}], "result": {"in the perfect crystal": {"carried_in_r²SCAN_by": "Cl in place of Ag, with one Ag vacancy", "activation_energy_eV": {"r²SCAN": 1.15, "PBEsol": 1.41, "RPBE": 0.91}}, "along [001]": {"carried_in_r²SCAN_by": "Cl in place of Ag, with one Ag vacancy", "activation_energy_eV": {"r²SCAN": 0.74, "PBEsol": 0.79, "RPBE": 0.56}}, "along [1-20]": {"carried_in_r²SCAN_by": "Cl in place of Ag, with one Ag vacancy", "activation_energy_eV": {"r²SCAN": 0.67, "PBEsol": 0.74, "RPBE": 0.52}}, "segregation_energy_eV_negative_if_bound": {"r²SCAN": -0.64, "PBEsol": -0.67, "RPBE": -0.59}, "easiest_top_over_the_lowest_state_in_the_perfect_crystal_eV": {"r²SCAN": 0.03, "PBEsol": 0.06, "RPBE": -0.07}, "easiest_direction_less_the_perfect_crystal_eV": {"r²SCAN": -0.48, "PBEsol": -0.67, "RPBE": -0.39}, "agreement": "The methods agree on the sign. In r²SCAN, PBEsol and RPBE the activation energy is lower along the boundary. They span 0.28 eV, or 42% of the largest.", "with_the_segregation_energy_counted": {"about": "That difference plus the segregation energy is the change in the activation energy of the flux of Cl, while it's dilute and in equilibrium with the perfect crystal. A strongly bound one soon fills its sites, and then gains less.", "easiest_direction_less_the_perfect_crystal_eV": {"r²SCAN": -1.12, "PBEsol": -1.34, "RPBE": -0.98}, "agreement": "The methods agree on the sign. In r²SCAN, PBEsol and RPBE that flux has a lower activation energy along the boundary. They span 0.36 eV, or 27% of the largest."}, "log10_rates": {"about": "The common logarithm of (kT/h) exp(−E/kT), per second, with that activation energy as E. The prefactor is assumed, and entropies and correlation are left out, so it may be off by a few powers of ten.", "at_100_C": {"easiest direction": {"r²SCAN": 3.8, "PBEsol": 2.9, "RPBE": 5.9, "spread": 3.0}, "perfect crystal": {"r²SCAN": -2.6, "PBEsol": -6.2, "RPBE": 0.6, "spread": 6.8}}, "at_400_C": {"easiest direction": {"r²SCAN": 8.1, "PBEsol": 7.6, "RPBE": 9.3, "spread": 1.7}, "perfect crystal": {"r²SCAN": 4.5, "PBEsol": 2.6, "RPBE": 6.3, "spread": 3.7}}}}, "structures": {"of": "Cl in place of Ag, with one Ag vacancy, at the boundary, relaxed in r²SCAN", "cell_A": [[8.2101, 0.0, 0.0], [0.0, 9.1792, 0.0], [0.0, 0.0, 27.2499]], "boundary_at_z_A": 13.62, "symbols": "Ag Ag Ag Ag Ag Ag Ag Ag Ag Ag Ag Ag Ag Ag Ag Ag Ag Ag Ag Ag Ag Ag Ag Ag Ag Ag Ag Ag Ag Ag Ag Ag Ag Ag Ag Ag Ag Ag Ag Ag Ag Ag Ag Ag Ag Ag Ag Ag Ag Ag Ag Ag Ag Ag Ag Ag Ag Ag Ag Ag Ag Ag Ag Ag Ag Ag Ag Ag Ag Ag Ag Ag Ag Ag Ag Ag Ag Ag Ag Ag Ag Ag Ag Ag Ag Ag Ag Ag Ag Ag Ag Ag Ag Ag Ag Ag Ag Ag Ag Ag Ag Ag Ag Ag Ag Ag Ag Ag Ag Ag Ag Ag Ag Ag Cl", "lowest_form_A": [[0.47, 8.31, 0.43], [5.67, 8.31, 0.44], [3.07, 3.77, 0.56], [7.18, 5.92, 0.77], [3.08, 6.4, 1.29], [1.12, 1.72, 1.3], [5.04, 1.73, 1.3], [5.04, 6.32, 25.95], [1.12, 6.31, 25.95], [3.08, 1.81, 25.96], [7.18, 1.33, 26.48], [3.07, 8.36, 26.69], [5.67, 3.72, 26.81], [0.47, 3.72, 26.82], [3.08, 9.1, 2.21], [5.15, 4.6, 2.24], [1.0, 4.6, 2.24], [7.18, 0.15, 2.45], [0.97, 7.36, 3.08], [7.18, 2.84, 3.1], [5.18, 7.36, 3.09], [3.08, 2.76, 3.19], [7.18, 5.57, 4.02], [3.08, 5.56, 4.04], [1.07, 0.96, 4.12], [5.09, 0.96, 4.12], [5.14, 3.74, 5.0], [3.08, 8.3, 4.99], [1.02, 3.73, 5.0], [7.19, 8.3, 5.05], [1.03, 6.5, 5.89], [5.13, 6.5, 5.89], [7.18, 1.9, 5.92], [3.08, 1.91, 5.95], [3.08, 4.68, 6.82], [7.18, 4.68, 6.82], [1.02, 9.25, 6.87], [5.14, 9.25, 6.87], [5.14, 2.85, 7.78], [3.08, 7.46, 7.75], [1.02, 2.85, 7.77], [7.18, 7.43, 7.81], [1.01, 5.64, 8.64], [5.15, 5.64, 8.64], [7.19, 1.04, 8.71], [3.08, 1.03, 8.68], [3.08, 3.77, 9.59], [7.19, 3.81, 9.62], [5.16, 8.37, 9.67], [1.0, 8.37, 9.66], [5.18, 1.98, 10.6], [3.08, 6.62, 10.46], [0.98, 1.98, 10.61], [7.18, 6.57, 10.72], [1.04, 4.75, 11.32], [7.19, 0.11, 11.42], [3.08, 0.2, 11.35], [5.12, 4.74, 11.31], [3.08, 2.86, 12.4], [7.2, 3.3, 12.52], [5.0, 7.68, 12.58], [1.17, 7.69, 12.58], [3.08, 5.52, 13.0], [8.73, 5.34, 13.98], [3.08, 0.65, 14.02], [5.65, 5.33, 13.97], [1.15, 2.69, 14.72], [5.0, 2.69, 14.73], [7.18, 7.46, 14.81], [3.07, 7.29, 15.0], [5.11, -0.08, 15.86], [3.08, 4.53, 15.7], [7.19, 4.33, 15.97], [1.04, 9.1, 15.87], [7.18, 1.69, 16.79], [0.97, 6.32, 16.69], [3.08, 1.75, 16.69], [5.18, 6.32, 16.67], [1.08, 3.55, 17.62], [5.08, 3.55, 17.62], [7.18, 8.16, 17.66], [3.08, 8.16, 17.7], [3.08, 5.42, 18.5], [5.12, 0.83, 18.6], [7.18, 5.41, 18.61], [1.04, 0.83, 18.6], [7.18, 2.67, 19.48], [3.08, 2.66, 19.5], [1.02, 7.25, 19.49], [5.14, 7.25, 19.5], [5.11, 4.5, 20.39], [1.05, 4.51, 20.39], [7.18, -0.07, 20.43], [3.08, -0.07, 20.45], [3.08, 6.36, 21.3], [5.13, 1.77, 21.37], [7.18, 6.36, 21.36], [1.03, 1.77, 21.36], [7.18, 3.6, 22.2], [3.08, 3.59, 22.27], [1.02, 8.21, 22.26], [5.14, 8.21, 22.26], [5.08, 5.46, 23.14], [1.08, 5.46, 23.14], [3.08, 0.89, 23.22], [7.18, 0.9, 23.23], [3.08, 7.29, 24.06], [5.18, 2.7, 24.16], [7.18, 7.37, 24.16], [0.97, 2.71, 24.17], [7.18, 4.69, 24.79], [0.99, 9.15, 25.01], [5.16, 9.15, 25.01], [3.08, 4.48, 25.04], [7.16, 0.96, 13.87]], "top_of_the_easiest_route_A": [[0.47, 8.31, 0.43], [5.67, 8.31, 0.44], [3.07, 3.77, 0.56], [7.18, 5.92, 0.77], [3.08, 6.4, 1.29], [1.12, 1.72, 1.3], [5.04, 1.73, 1.3], [5.04, 6.32, 25.95], [1.12, 6.31, 25.95], [3.08, 1.81, 25.96], [7.18, 1.33, 26.48], [3.07, 8.36, 26.69], [5.67, 3.72, 26.81], [0.47, 3.72, 26.82], [3.1, 9.09, 2.2], [5.16, 4.59, 2.23], [1.01, 4.6, 2.23], [7.19, 0.14, 2.44], [0.99, 7.34, 3.08], [7.2, 2.83, 3.05], [5.21, 7.33, 3.08], [3.1, 2.75, 3.17], [7.21, 5.54, 4.02], [3.1, 5.54, 4.04], [1.1, 0.94, 4.08], [5.11, 0.94, 4.09], [5.18, 3.71, 4.97], [3.12, 8.26, 4.96], [1.05, 3.7, 4.98], [7.21, 8.27, 5.03], [1.06, 6.45, 5.89], [5.17, 6.44, 5.89], [7.22, 1.88, 5.84], [3.11, 1.88, 5.91], [3.12, 4.62, 6.82], [7.24, 4.63, 6.84], [1.08, 9.22, 6.79], [5.17, 9.21, 6.82], [5.18, 2.81, 7.72], [3.13, 7.37, 7.72], [1.08, 2.8, 7.75], [7.23, 7.37, 7.75], [1.1, 5.55, 8.67], [5.17, 5.54, 8.68], [7.24, 1.0, 8.57], [3.13, 0.98, 8.64], [3.13, 3.73, 9.63], [7.27, 3.71, 9.62], [5.18, 8.28, 9.55], [1.1, 8.35, 9.49], [5.16, 1.95, 10.46], [3.14, 6.5, 10.54], [1.12, 1.88, 10.6], [7.28, 6.44, 10.48], [1.21, 4.62, 11.48], [7.19, 0.14, 11.21], [3.19, 0.04, 11.35], [5.21, 4.65, 11.44], [3.16, 2.78, 12.48], [7.22, 2.86, 12.39], [5.42, 7.43, 12.37], [0.98, 7.68, 12.18], [5.26, 0.89, 13.1], [7.51, 5.48, 13.19], [7.98, 0.64, 13.84], [2.65, 0.47, 14.05], [1.01, 3.1, 14.48], [5.09, 2.96, 14.84], [7.14, 7.45, 15.01], [1.72, 6.72, 14.52], [5.04, 0.0, 15.76], [2.95, 4.56, 15.96], [7.19, 4.62, 15.83], [1.01, 9.02, 16.12], [7.18, 1.8, 16.51], [0.91, 6.33, 17.03], [3.0, 1.81, 16.6], [5.1, 6.4, 16.74], [0.96, 3.55, 17.62], [5.12, 3.62, 17.6], [7.05, 8.27, 17.74], [3.1, 8.2, 17.69], [3.08, 5.47, 18.62], [5.06, 0.92, 18.55], [7.07, 5.45, 18.66], [0.99, 0.89, 18.66], [7.13, 2.68, 19.44], [3.04, 2.71, 19.47], [0.97, 7.34, 19.6], [5.09, 7.32, 19.56], [5.07, 4.52, 20.43], [0.99, 4.54, 20.38], [7.12, -0.01, 20.47], [3.06, -0.02, 20.47], [3.04, 6.4, 21.34], [5.1, 1.81, 21.36], [7.14, 6.4, 21.41], [1.0, 1.81, 21.38], [7.16, 3.62, 22.2], [3.04, 3.62, 22.27], [0.99, 8.26, 22.3], [5.11, 8.25, 22.31], [5.06, 5.48, 23.16], [1.04, 5.48, 23.14], [3.06, 0.92, 23.23], [7.16, 0.93, 23.25], [3.05, 7.3, 24.08], [5.16, 2.72, 24.16], [7.17, 7.39, 24.2], [0.95, 2.72, 24.18], [7.17, 4.7, 24.8], [0.99, 9.17, 25.03], [5.15, 9.17, 25.03], [3.06, 4.49, 25.04], [4.04, 5.7, 13.79]]}, "notes_on_the_results": {"doubts": ["For Cl in place of Ag, with one Ag vacancy, at the boundary: in this narrow cell it can travel through its periodic image, by a closed row of displaced atoms or by leaving a part of itself behind, which is no lone defect's route. Such forms, and the hops whose proposed paths do so, were set aside. ", "For Cl in place of Ag, with one Ag vacancy, at the boundary: at its highest point along [001] the two sides have sheared by 0.4 Å, which one defect couldn't do to a wide boundary, so that barrier may depend on the cell's width.", "For Cl in place of Ag, with one Ag vacancy, at the boundary: its highest hop along [1-20] moves 3 atoms at once, by 6.5 Å in all, in a cell only 8.2 Å wide, so its barrier may depend on that width.", "For Cl as an interstitial, or on a site beside an interstitial Ag atom, at the boundary: in this narrow cell it can travel through its periodic image, by a closed row of displaced atoms or by leaving a part of itself behind, which is no lone defect's route. Such forms, and the hops whose proposed paths do so, were set aside. "]}, "run_times": ["search for forms and paths on the learned potential PET-MAD, 52 runs (107 to 117 atoms): 2 to 982 s each on 8 vCPUs (AMD EPYC, Intel Xeon).", "search for forms and paths on the learned potential PET-MAD, 4 runs (115 to 117 atoms): 1,422 to 5,876 s each on 16 vCPUs (AMD EPYC, Intel Xeon).", "force constants on the learned potential PET-MAD, from which DFT's optimiser starts, 67 runs (115 to 117 atoms): 28 to 185 s each on 8 vCPUs (AMD EPYC, Intel Xeon).", "r²SCAN relaxations of forms, paths and saddles in the DFT code, 87 runs (115 to 117 atoms): 10 to 175 s each on one H100.", "r²SCAN single point, with a search for lower electronic states, in the DFT code, 29 runs (107 to 117 atoms): 31 to 51 s each on one H100.", "PBEsol stresses of the perfect crystal, for its lattice, in the DFT code (1 atoms): 7 s on 16 vCPUs (AMD EPYC).", "PBEsol single point, with a search for lower electronic states, in the DFT code, 15 runs (107 to 117 atoms): 19 to 31 s each on one H100.", "RPBE stresses of the perfect crystal, for its lattice, in the DFT code (1 atoms): 5 s on 16 vCPUs (AMD EPYC).", "RPBE single point, with a search for lower electronic states, in the DFT code, 16 runs (107 to 117 atoms): 13 to 26 s each on one H100.", "r²SCAN single point, with a search for lower electronic states, in the DFT code, 2 runs (108 to 116 atoms): 186 to 473 s each on 16 vCPUs (AMD EPYC).", "PBEsol single point, with a search for lower electronic states, in the DFT code (116 atoms): 426 s on 16 vCPUs (Intel Xeon 6975P-C).", "RPBE single point, with a search for lower electronic states, in the DFT code (116 atoms): 551 s on 16 vCPUs (Intel Xeon).", "r²SCAN relaxations of forms, paths and saddles in the DFT code, 8 runs (107 to 109 atoms): 169 to 2,006 s each on 8 vCPUs (AMD EPYC 9755).", "PBEsol single point, with a search for lower electronic states, in the DFT code (108 atoms): 23 s on one H200."]}